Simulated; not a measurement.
{"formula": "La12Co5Zn", "space_group": "Immm", "property": "magnetic ground state among collinear orders", "method": {"name": "r²SCAN", "program": "dft", "known_error": "On metals of V to Ni other than oxides and halides in our tests, it told rightly whether a magnet has a net moment or is an antiferromagnet in 82 of 96, made strong magnets' net moments 14% too large on average, and gave moments to 13 of 22 that have no magnetic order. Its competing phases and elements may have used any of our builds. Put on one zero, their energies agreed within 0.13 meV per atom in nine of ten, but about one magnetic run in fifty ended in another state."}, "notes": ["The moments are spins alone, and a site's is that within a sphere whose radius is about 0.4 of its atom's shortest bond.", "A label such as La1 counts that element's sites, in the structure's order.", "r²SCAN puts the magnetic metals Cr, Fe and Co too low in energy beside many of their compounds, so one that has been made can seem unstable, most of all where that element is among its competing phases.", "Plain r²SCAN's moments in the antiferromagnetic metals that we tested were about right where the measured ones are large, but 1 to 2 μB too high where those are about 2 μB or less. Plain r²SCAN also gives moments, small or large, to many metals that have no magnetic order."], "caution": "Some of these results are doubtful; see the notes after them.", "structure": {"cell": {"a": 9.486, "b": 10.041, "c": 10.404}, "sites": [["La", "8l", 0, 0.1908, 0.2133], ["La", "8m", 0.313, 0, 0.3323], ["La", "8n", 0.3026, 0.1712, 0], ["Co", "2a", 0, 0, 0], ["Co", "4g", 0, 0.3108, 0], ["Co", "4j", 0.5, 0, 0.1448], ["Zn", "2c", 0.5, 0.5, 0]], "relaxed_in": "r²SCAN", "starting_structure": "a calculated one from the Alexandria database"}, "values": {"magnetic_order": "antiferromagnetic", "kind_of_order_is_decided_in_this_method": false, "net_moment_μB_per_formula_unit": 0.0, "site_moments_μB": {"La1": [0.07, -0.07], "La3": [0.03, -0.03], "Co1": [1.55, -1.55], "Co2": [0.67, -0.67], "Zn": [0.03, -0.03]}, "list_of_orders": [{"order": "parallel spins on Co1 and Co2 with Co3 opposed", "energy_meV_per_magnetic_atom": 0}, {"order": "the ground state's order (spins opposed in none of the Co2–Co2 pairs at 3.76 Å and all at 7.16 Å)", "energy_meV_per_magnetic_atom": 0.2}, {"order": "spins opposed in none of the Co2–Co2 pairs at 3.76 Å and half at 7.16 Å", "energy_meV_per_magnetic_atom": 5.7}, {"order": "spins opposed in all of the Co2–Co2 pairs at 3.76 Å and half at 7.16 Å", "energy_meV_per_magnetic_atom": 28}]}, "ground_state": {"method": "r²SCAN", "program": "dft", "energy_above_hull_meV_per_atom": 44}, "notes_on_the_results": {"notes": ["By their coarse meshes of k-points, the list's energies can be several meV off.", "The crystal's relaxation moved far from the starting structure.", "The magnetic order is undecided, since the lowest states are too close to rank with confidence. One of them has a net moment of 1.4 μB per formula unit, and the values are for another. Spins are parallel out to 6.92 Å, and opposed in all of the Co2–Co2 pairs at 7.15 Å and in all of the Co1–Co2 pairs at 7.29 Å. The spins form alternating (001) layers, 5.2 Å apart.", "This is the lowest state found from 24 collinear starts. The list's distances and energies, per magnetic atom, are from rougher runs with fewer k-points, on the structure relaxed from parallel spins. With the two compared states relaxed and with the full k-points, this state lies 2.5 meV per magnetic atom below the state whose large Co spins are parallel. The list leaves out further states, from +34 up. The atoms that count as magnetic here are 3/5 of the Co."]}}